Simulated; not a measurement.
{"defect": "O in place of N", "place": "in the electrode's outer plane at interface 1", "stack": "monoclinic ZrO₂(010) between TiN(001) electrodes with 5.5 more O per nm²", "series": ["The electrode's outermost N site at interface 1, in a stack of monoclinic ZrO₂(010) between TiN(001) electrodes with 5.5 more O per nm², by what takes it", "O in place of N, in a stack of monoclinic ZrO₂(010) between TiN(001) electrodes with 5.5 more O per nm², by its depth"], "model": "The clean cell has 300 atoms and an area of 108 Å², with sides of 10.7 and 10.8 Å. It repeats the electrode and the oxide with no vacuum, so it's a shorted capacitor with two interfaces, whose outer planes of metal are 22.0 Å apart. The electrode is 5 atomic planes of rock-salt TiN(001). It's strained by +3.3% and −2.3% in the plane, to fit the oxide, which has r²SCAN's lattice. The oxide has 6 O atoms beyond its formula for each interface. From interface 1 to 2, its planes of 8 cations have 14, 16, 16, 16, 16, 16, 16 and 14 O atoms before, between and after them. The learned potential PET-MAD annealed its faces from 2200 K, with springs that kept the electrode whole and the layers from mixing. r²SCAN took the lowest of 3 such stacks, tried 14 local disturbances on it (none of the last round lowered it by over 0.06 eV), and relaxed its atoms and period. It is one model, and a real interface has many structures.", "method": "Plane-wave PAW DFT, with waves that fade out about a cutoff of 510 eV and end at 561, a shifted 2×2×1 k-mesh and 0.2 eV of Gaussian smearing, extrapolated to none. The meta-GGA r²SCAN relaxed all the atoms. The screened hybrid HSE06, the meta-GGA LAK and the GGA PBEsol are single points on its structures. Each functional's last run had a search for lower electronic states, and a free spin unless a note says otherwise. A hybrid gives the oxide the widest gap of these, and is the least suited to the metal. The learned potential PET-MAD relaxed 11 starts at this site. r²SCAN relaxed 1 of the resulting forms. Before r²SCAN's lowest form was chosen, another learned potential relaxed 64 distortions of the best so far, which gave no new form to try. The lattice is the clean stack's. Every formation energy includes r²SCAN's step to a 4×4×1 mesh, which is +0.07 eV. The oxide's band edges are its bulk's in the same functional, lined up by the potential at its inner atoms. The cell is neutral, so any charge on the defect comes from the electrodes, whose Fermi level sets it. Every value is for this cell's 9.2 × 10¹³ defects per cm², with no correction to a lone defect. Inside the oxide that density favours smaller charges, lowers a positive defect's levels and raises a negative one's. No value has vibrations or temperature.", "known_errors": "Against 10 measured barriers for electrons, in stacks with stoichiometric interfaces, HSE06 was 1.34 eV off on average (42% of their size), mostly too low. That failed our check, as it did no better between like cases than predicting no change. Against 8 measured barriers for electrons, in stacks with oxidised interfaces, HSE06 was 0.80 eV off on average (25% of their size), mostly too low. That failed our check, as it did no better between like cases than predicting no change. A defect's shift of the barrier had the measured sign in 9 of 9 cases in HSE06, as a median over sites, though 7 of those medians were under 0.1 eV. No formation energy or size of a shift was checked. Where this model's barriers differ from a real gate's, a defect inside the oxide can take another charge there, and its energy differs by about its charge times that. In r²SCAN, doubling the cell's area (at one k-point) lowered the formation energies of charged defects inside the oxide by 0.07 to 0.21 eV in HfO₂ (four cases, averaging 3.5% of their mean size) and by 0.4 to 0.5 eV in SiO₂ (three, 23%). It moved two in amorphous Al₂O₃ by −0.1 and +0.7 eV, the second of which had rebuilt the small cell's glass, and two at an interface by up to 0.06 eV. A harder search, from other random starts, agreed within 0.02 eV in 22 of 23 sampled cases, and lowered one O vacancy in a glass by 1.4 eV (23%). Both used only PET-MAD. Further starts from another learned potential lowered 5 of 50 cases by over 0.1 eV, by a median of 0.4 eV (19%) and up to 4.8, and the method says whether this case had those. No search annealed, so a lower form can still be missed, above all in a glass.", "conventions": "A formation energy exchanges atoms with O₂ molecules and N₂ molecules. Edges and peaks count from the Fermi level, and the near atoms' places from the defect, with z rising through the oxide from interface 1 to 2. The barrier runs from the Fermi level to the oxide's conduction edge. The bands' shift fades towards a far electrode because the two are shorted. The barrier's shift follows that of the bands back to the nearer interface, and a positive one raises the electrode's effective work function.", "the_site_in_the_clean_stack_in_r²SCAN": [{"atom": "N100", "bonds_angstrom": ["Ti 2.04", "Ti 2.08", "Ti 2.15", "Ti 2.15", "Ti 2.22"], "bader_charge": -1.65}], "formation_energy_eV": {"HSE06": -2.4, "LAK": -2.56, "r²SCAN": -2.53, "PBEsol": -2.49}, "electron_barrier_of_the_clean_interface_eV": {"HSE06": 1.68, "LAK": 1.42, "r²SCAN": 1.39, "PBEsol": 1.18}, "shift_of_that_barrier_eV": {"HSE06": 0.02, "LAK": -0.01, "r²SCAN": -0.01, "PBEsol": -0.01}, "agreement_of_the_functionals": {"formation_energy": "the same sign in all, with a spread of 0.16 eV, or 6% of its mean size", "shift_of_the_barrier": "within 0.02 eV of zero in all, with a spread of 0.03 eV"}, "relaxed_structure": {"r²SCAN": {"bonds_angstrom": {"O301": {"Ti85": 2.07, "Ti103": 2.14, "Ti111": 2.23, "Ti104": 2.28, "Ti112": 2.31}}, "largest_move_of_a_host_atom_angstrom": {"within 5 Å": 0.16, "beyond": 0.03}, "near_atoms_angstrom": {"O301": [0.0, 0.0, 0.0], "Ti85": [-0.03, -0.01, -2.07], "Ti103": [0.39, 2.03, 0.57], "Ti111": [2.15, -0.57, 0.19], "Ti104": [-2.21, 0.48, 0.32], "Ti112": [-0.39, -2.26, 0.24], "O292": [1.03, 1.34, 2.23], "O121": [-1.75, 0.79, 2.04], "N99": [2.34, 1.64, -0.01], "N79": [2.05, -0.48, -1.97], "N73": [0.29, 2.07, -2.01], "N74": [-2.1, 0.39, -1.97], "N101": [-2.36, -1.77, -0.05], "N80": [-0.32, -2.16, -2.0], "O290": [-0.37, -2.23, 2.06], "N97": [-1.86, 2.49, -0.03], "N107": [1.72, -2.62, 0.0]}}}, "electrons": {"HSE06": {"oxide_edges_nearest_the_defect_in_the_clean_stack_eV": {"valence": -3.53, "conduction": 1.68}, "bader_charges": {"O301": -1.39, "Ti85": 1.97, "Ti103": 2.21, "Ti111": 2.13, "Ti104": 2.15, "Ti112": 2.12}, "their_changes_from_the_clean_stack": {"Ti85": 0.0, "Ti103": 0.03, "Ti111": 0.02, "Ti104": 0.01, "Ti112": 0.01}, "spin_on_the_near_atoms_muB": 0.02, "shift_of_the_oxide's_bands_eV_by_distance_from_that_interface": {"4 Å": 0.01, "8 Å": 0.01, "11 Å": 0.02, "14 Å": 0.01, "18 Å": 0.01}}, "LAK": {"oxide_edges_nearest_the_defect_in_the_clean_stack_eV": {"valence": -2.86, "conduction": 1.42}, "bader_charges": {"O301": -1.38, "Ti85": 1.98, "Ti103": 2.18, "Ti111": 2.12, "Ti104": 2.14, "Ti112": 2.11}, "their_changes_from_the_clean_stack": {"Ti85": 0.0, "Ti103": 0.03, "Ti111": 0.02, "Ti104": 0.01, "Ti112": 0.0}, "spin_on_the_near_atoms_muB": 0.0, "shift_of_the_oxide's_bands_eV_by_distance_from_that_interface": {"4 Å": -0.01, "8 Å": 0.0, "11 Å": 0.0, "14 Å": 0.01, "18 Å": 0.0}}, "r²SCAN": {"oxide_edges_nearest_the_defect_in_the_clean_stack_eV": {"valence": -2.76, "conduction": 1.39}, "bader_charges": {"O301": -1.36, "Ti85": 1.92, "Ti103": 2.13, "Ti111": 2.06, "Ti104": 2.09, "Ti112": 2.05}, "their_changes_from_the_clean_stack": {"Ti85": 0.01, "Ti103": 0.03, "Ti111": 0.02, "Ti104": 0.01, "Ti112": 0.01}, "spin_on_the_near_atoms_muB": 0.0, "shift_of_the_oxide's_bands_eV_by_distance_from_that_interface": {"4 Å": -0.01, "8 Å": -0.01, "11 Å": 0.0, "14 Å": 0.0, "18 Å": 0.0}}, "PBEsol": {"oxide_edges_nearest_the_defect_in_the_clean_stack_eV": {"valence": -2.41, "conduction": 1.18}, "bader_charges": {"O301": -1.3, "Ti85": 1.82, "Ti103": 2.03, "Ti111": 1.95, "Ti104": 1.98, "Ti112": 1.95}, "their_changes_from_the_clean_stack": {"Ti85": 0.01, "Ti103": 0.03, "Ti111": 0.02, "Ti104": 0.01, "Ti112": 0.01}, "spin_on_the_near_atoms_muB": 0.0, "shift_of_the_oxide's_bands_eV_by_distance_from_that_interface": {"4 Å": -0.01, "8 Å": -0.01, "11 Å": 0.0, "14 Å": 0.0, "18 Å": 0.0}}}, "run_times": ["search of the defect's forms with the learned potential PET-MAD (300 atoms): 193 s on 16 vCPUs (AMD EPYC).", "relaxation with r²SCAN, 2 runs (300 atoms): 106 to 176 s each on 16 vCPUs (AMD EPYC).", "single point with r²SCAN, 4 runs (300 atoms): 220 to 639 s each on 32 vCPUs (AMD EPYC).", "relaxations with a learned potential, and not DFT (300 atoms): 16 s on one shared H100.", "single point with HSE06, 2 runs (300 atoms): 307 to 459 s each on one H200.", "single point with LAK, 2 runs (300 atoms): 577 to 1,182 s each on 32 vCPUs (AMD EPYC).", "single point with PBEsol, 2 runs (300 atoms): 418 to 703 s each on 32 vCPUs (AMD EPYC)."]}